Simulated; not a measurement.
{"material": "amorphous Nd₀.₉Al₀.₁O₁.₅ on GaN", "family": "amorphous insulators on GaN and silicon carbide", "design": {"channel": "GaN", "host": "Nd", "guest": "Al", "share": 0.1, "nitrogen": 0}, "what": "one periodic stack of amorphous Nd₀.₉Al₀.₁O₁.₅ and GaN(0001), with two interfaces", "formula": "Al4Ga120Nd36H18N120O69", "method": "Quenched from the melt with the learned potential PET-MAD, and partly relaxed in r²SCAN (our DFT code) with the channel's inner planes held. The barriers use this stack's line-up, HSE06 edges for the channel, and dielectric-dependent PBE0 edges for the vibrating glass. The channel is two mirrored halves, whose backs are capped with hydrogen and face each other across a gap.", "check_against_measurements": {"summary": "Barriers for holes were compared with 18 photoemission values from three groups, mostly of simple oxides on GaN. A change of insulator within one group's values was 0.63 eV off, against 1.03 eV for predicting no change, but among the metal oxides alone it was hardly better than predicting no change. Barriers for electrons failed the same check (1.6 eV off, no better than no change), and oxynitrides, the interface's own dipole and the other properties are unchecked.", "properties": {"barrier for holes": {"bar": "missed, with an error in a change of 0.63 eV, where 0.5 was allowed and predicting no change gives 1.03", "least_change_taken_as_resolved": "0.65 eV"}}, "failed": {"barrier for electrons": "an error in a change of 1.63 eV, against a bar of 0.50 and 1.60 for predicting no change"}}, "known_limit": "Against 12 measured cases on GaN and SiC, ten of this method's conduction edges were within about 0.8 eV, as often high as low. MgO's was about 3 eV too low, and that of an oxide of Al and Ti 1.5 eV too high. So a change in the barrier for electrons between insulators was no better than predicting none. Where our DFT code holds a lanthanide's 4f shell in the core, it uses pslibrary's PAW files with an added f projector. That projector was set by agreement with VASP, so a repeat in VASP isn't wholly independent.", "caveats": ["The learned potential treated Nd as La. DFT has Nd with its 4f shell in the core, so the edges leave out any 4f levels.", "By our own rule, a cell is partly crystallised if its cations' strongest Bragg peak is over half a perfect crystal's. Glassy ones have 0.15 to 0.4 of it, and some lie between.", "The hybrid's gaps of these glasses can miss those of real films by about 2 eV either way. Silica's is 9.9 eV against a measured 8.9 (Afanas'ev and Stesmans, 2000), and MgO's barriers on GaN are 2.3 eV for holes and 0.1 for electrons, against a measured 1.2 and 2.8 (Supardan and colleagues, 2019)."], "quench_ps": 13.8, "partly_crystallised": false, "strongest_bragg_peak_of_the_cations": 0.404, "barriers_ev": {"electrons": 1.627, "holes": 0.456}, "r2scan_gap_at_one_k_point_ev": 2.206, "largest_force_left_ev_angstrom": 0.117, "structure_from_learned_potential": {"lattice_angstrom": [[9.567, 5.524, 0.0], [-9.567, 5.524, 0.0], [0.0, 0.0, 48.385]], "sites_fractional": [["Ga", 0.9937, 0.49, 0.5792], ["Ga", 0.1671, 0.8381, 0.5806], ["Ga", 0.9985, 0.0043, 0.5809], ["Ga", 0.1757, 0.3346, 0.5802], ["Ga", 0.3259, 0.6627, 0.5819], ["Ga", 0.3332, 0.1634, 0.5826], ["Ga", 0.5032, 0.5036, 0.5819], ["Ga", 0.6674, 0.8262, 0.5809], ["Ga", 0.4994, 0.9956, 0.5812], ["Ga", 0.666, 0.3353, 0.5718], ["Ga", 0.8398, 0.6674, 0.5797], ["Ga", 0.8316, 0.1633, 0.569], ["N", 0.1593, 0.6638, 0.5676], ["N", 0.3372, 0.001, 0.5672], ["N", 0.17, 0.1659, 0.5671], ["N", 0.337, 0.503, 0.5671], ["N", 0.4989, 0.8288, 0.5679], ["N", 0.4971, 0.3323, 0.5674], ["N", 0.6703, 0.6628, 0.5666], ["N", 0.8291, 0.9949, 0.5657], ["N", 0.6644, 0.1659, 0.5658], ["N", 0.8341, 0.4981, 0.5649], ["N", 0.0011, 0.8391, 0.5668], ["N", 0.0037, 0.3287, 0.5655], ["Ga", 0.1669, 0.6676, 0.5268], ["Ga", 0.3334, 0.0003, 0.5268], ["Ga", 0.1672, 0.1663, 0.5268], ["Ga", 0.3345, 0.5014, 0.5267], ["Ga", 0.4996, 0.8319, 0.5271], ["Ga", 0.4963, 0.3333, 0.5259], ["Ga", 0.6668, 0.6655, 0.5265], ["Ga", 0.833, 0.9953, 0.5249], ["Ga", 0.6634, 0.1648, 0.524], ["Ga", 0.8354, 0.5022, 0.5247], ["Ga", 0.0007, 0.8344, 0.5265], ["Ga", 0.004, 0.3359, 0.5248], ["N", 0.0, 0.5, 0.513], ["N", 0.1667, 0.8333, 0.513], ["N", 0.0, 0.0, 0.513], ["N", 0.1667, 0.3333, 0.513], ["N", 0.3333, 0.6667, 0.513], ["N", 0.3333, 0.1667, 0.513], ["N", 0.5, 0.5, 0.513], ["N", 0.6667, 0.8333, 0.513], ["N", 0.5, 0.0, 0.513], ["N", 0.6667, 0.3333, 0.513], ["N", 0.8333, 0.6667, 0.513], ["N", 0.8333, 0.1667, 0.513], ["Ga", 0.0, 0.5, 0.4725], ["Ga", 0.1667, 0.8333, 0.4725], ["Ga", 0.0, 0.0, 0.4725], ["Ga", 0.1667, 0.3333, 0.4725], ["Ga", 0.3333, 0.6667, 0.4725], ["Ga", 0.3333, 0.1667, 0.4725], ["Ga", 0.5, 0.5, 0.4725], ["Ga", 0.6667, 0.8333, 0.4725], ["Ga", 0.5, 0.0, 0.4725], ["Ga", 0.6667, 0.3333, 0.4725], ["Ga", 0.8333, 0.6667, 0.4725], ["Ga", 0.8333, 0.1667, 0.4725], ["N", 0.1667, 0.6667, 0.4593], ["N", 0.3333, 1.0, 0.4593], ["N", 0.1667, 0.1667, 0.4593], ["N", 0.3333, 0.5, 0.4593], ["N", 0.5, 0.8333, 0.4593], ["N", 0.5, 0.3333, 0.4593], ["N", 0.6667, 0.6667, 0.4593], ["N", 0.8333, 1.0, 0.4593], ["N", 0.6667, 0.1667, 0.4593], ["N", 0.8333, 0.5, 0.4593], ["N", 0.0, 0.8333, 0.4593], ["N", 1.0, 0.3333, 0.4593], ["Ga", 0.1667, 0.6667, 0.4189], ["Ga", 0.3333, 1.0, 0.4189], ["Ga", 0.1667, 0.1667, 0.4189], ["Ga", 0.3333, 0.5, 0.4189], ["Ga", 0.5, 0.8333, 0.4189], ["Ga", 0.5, 0.3333, 0.4189], ["Ga", 0.6667, 0.6667, 0.4189], ["Ga", 0.8333, 1.0, 0.4189], ["Ga", 0.6667, 0.1667, 0.4189], ["Ga", 0.8333, 0.5, 0.4189], ["Ga", 0.0, 0.8333, 0.4189], ["Ga", 1.0, 0.3333, 0.4189], ["N", 0.0, 0.5, 0.4056], ["N", 0.1667, 0.8333, 0.4056], ["N", 0.0, 0.0, 0.4056], ["N", 0.1667, 0.3333, 0.4056], ["N", 0.3333, 0.6667, 0.4056], ["N", 0.3333, 0.1667, 0.4056], ["N", 0.5, 0.5, 0.4056], ["N", 0.6667, 0.8333, 0.4056], ["N", 0.5, 0.0, 0.4056], ["N", 0.6667, 0.3333, 0.4056], ["N", 0.8333, 0.6667, 0.4056], ["N", 0.8333, 0.1667, 0.4056], ["Ga", 0.0, 0.5, 0.3652], ["Ga", 0.1667, 0.8333, 0.3652], ["Ga", 0.0, 0.0, 0.3652], ["Ga", 0.1667, 0.3333, 0.3652], ["Ga", 0.3333, 0.6667, 0.3652], ["Ga", 0.3333, 0.1667, 0.3652], ["Ga", 0.5, 0.5, 0.3652], ["Ga", 0.6667, 0.8333, 0.3652], ["Ga", 0.5, 0.0, 0.3652], ["Ga", 0.6667, 0.3333, 0.3652], ["Ga", 0.8333, 0.6667, 0.3652], ["Ga", 0.8333, 0.1667, 0.3652], ["N", 0.1667, 0.6667, 0.3519], ["N", 0.3333, 1.0, 0.3519], ["N", 0.1667, 0.1667, 0.3519], ["N", 0.3333, 0.5, 0.3519], ["N", 0.5, 0.8333, 0.3519], ["N", 0.5, 0.3333, 0.3519], ["N", 0.6667, 0.6667, 0.3519], ["N", 0.8333, 1.0, 0.3519], ["N", 0.6667, 0.1667, 0.3519], ["N", 0.8333, 0.5, 0.3519], ["N", 0.0, 0.8333, 0.3519], ["N", 1.0, 0.3333, 0.3519], ["H", 0.3333, 1.0, 0.3309], ["H", 0.1667, 0.1667, 0.3309], ["H", 0.3333, 0.5, 0.3309], ["H", 0.5, 0.8333, 0.3309], ["H", 0.6667, 0.6667, 0.3309], ["H", 0.6667, 0.1667, 0.3309], ["H", 0.8333, 0.5, 0.3309], ["H", 0.0, 0.8333, 0.3309], ["H", 1.0, 0.3333, 0.3309], ["Ga", 0.0025, 0.4981, 0.9972], ["Ga", 0.1638, 0.8252, 0.998], ["Ga", 0.0022, 0.9973, 0.998], ["Ga", 0.17, 0.3318, 0.9995], ["Ga", 0.3375, 0.6646, 0.9979], ["Ga", 0.3348, 0.1581, 0.9996], ["Ga", 0.4999, 0.4911, 0.9995], ["Ga", 0.6718, 0.8407, 0.0001], ["Ga", 0.4975, 0.9957, 0.0094], ["Ga", 0.6635, 0.3305, 0.0113], ["Ga", 0.8307, 0.6676, 0.9991], ["Ga", 0.8337, 0.1715, 0.9986], ["N", 0.1682, 0.662, 0.0121], ["N", 0.3283, 0.9911, 0.0144], ["N", 0.1697, 0.1632, 0.0122], ["N", 0.3374, 0.499, 0.0129], ["N", 0.5006, 0.8305, 0.0141], ["N", 0.4948, 0.3263, 0.0154], ["N", 0.6637, 0.6663, 0.0126], ["N", 0.8392, 0.0065, 0.0128], ["N", 0.6653, 0.1632, 0.0153], ["N", 0.8337, 0.4985, 0.0127], ["N", 0.0, 0.8299, 0.0126], ["N", 0.0021, 0.3338, 0.0126], ["Ga", 0.1674, 0.6663, 0.0526], ["Ga", 0.3298, 0.9987, 0.0548], ["Ga", 0.166, 0.1661, 0.0529], ["Ga", 0.3335, 0.4999, 0.0531], ["Ga", 0.4997, 0.8294, 0.0547], ["Ga", 0.496, 0.3329, 0.0555], ["Ga", 0.6662, 0.6664, 0.0531], ["Ga", 0.8351, 0.0011, 0.0531], ["Ga", 0.6687, 0.1653, 0.0563], ["Ga", 0.838, 0.5042, 0.0543], ["Ga", 0.0005, 0.8338, 0.053], ["Ga", 0.001, 0.3341, 0.0529], ["N", 0.0, 0.5, 0.0669], ["N", 0.1667, 0.8333, 0.0669], ["N", 0.0, 0.0, 0.0669], ["N", 0.1667, 0.3333, 0.0669], ["N", 0.3333, 0.6667, 0.0669], ["N", 0.3333, 0.1667, 0.0669], ["N", 0.5, 0.5, 0.0669], ["N", 0.6667, 0.8333, 0.0669], ["N", 0.5, 0.0, 0.0669], ["N", 0.6667, 0.3333, 0.0669], ["N", 0.8333, 0.6667, 0.0669], ["N", 0.8333, 0.1667, 0.0669], ["Ga", 0.0, 0.5, 0.1074], ["Ga", 0.1667, 0.8333, 0.1074], ["Ga", 0.0, 0.0, 0.1074], ["Ga", 0.1667, 0.3333, 0.1074], ["Ga", 0.3333, 0.6667, 0.1074], ["Ga", 0.3333, 0.1667, 0.1074], ["Ga", 0.5, 0.5, 0.1074], ["Ga", 0.6667, 0.8333, 0.1074], ["Ga", 0.5, 0.0, 0.1074], ["Ga", 0.6667, 0.3333, 0.1074], ["Ga", 0.8333, 0.6667, 0.1074], ["Ga", 0.8333, 0.1667, 0.1074], ["N", 0.1667, 0.6667, 0.1206], ["N", 0.3333, 1.0, 0.1206], ["N", 0.1667, 0.1667, 0.1206], ["N", 0.3333, 0.5, 0.1206], ["N", 0.5, 0.8333, 0.1206], ["N", 0.5, 0.3333, 0.1206], ["N", 0.6667, 0.6667, 0.1206], ["N", 0.8333, 1.0, 0.1206], ["N", 0.6667, 0.1667, 0.1206], ["N", 0.8333, 0.5, 0.1206], ["N", 0.0, 0.8333, 0.1206], ["N", 1.0, 0.3333, 0.1206], ["Ga", 0.1667, 0.6667, 0.161], ["Ga", 0.3333, 1.0, 0.161], ["Ga", 0.1667, 0.1667, 0.161], ["Ga", 0.3333, 0.5, 0.161], ["Ga", 0.5, 0.8333, 0.161], ["Ga", 0.5, 0.3333, 0.161], ["Ga", 0.6667, 0.6667, 0.161], ["Ga", 0.8333, 1.0, 0.161], ["Ga", 0.6667, 0.1667, 0.161], ["Ga", 0.8333, 0.5, 0.161], ["Ga", 0.0, 0.8333, 0.161], ["Ga", 1.0, 0.3333, 0.161], ["N", 0.0, 0.5, 0.1743], ["N", 0.1667, 0.8333, 0.1743], ["N", 0.0, 0.0, 0.1743], ["N", 0.1667, 0.3333, 0.1743], ["N", 0.3333, 0.6667, 0.1743], ["N", 0.3333, 0.1667, 0.1743], ["N", 0.5, 0.5, 0.1743], ["N", 0.6667, 0.8333, 0.1743], ["N", 0.5, 0.0, 0.1743], ["N", 0.6667, 0.3333, 0.1743], ["N", 0.8333, 0.6667, 0.1743], ["N", 0.8333, 0.1667, 0.1743], ["Ga", 0.0, 0.5, 0.2147], ["Ga", 0.1667, 0.8333, 0.2147], ["Ga", 0.0, 0.0, 0.2147], ["Ga", 0.1667, 0.3333, 0.2147], ["Ga", 0.3333, 0.6667, 0.2147], ["Ga", 0.3333, 0.1667, 0.2147], ["Ga", 0.5, 0.5, 0.2147], ["Ga", 0.6667, 0.8333, 0.2147], ["Ga", 0.5, 0.0, 0.2147], ["Ga", 0.6667, 0.3333, 0.2147], ["Ga", 0.8333, 0.6667, 0.2147], ["Ga", 0.8333, 0.1667, 0.2147], ["N", 0.1667, 0.6667, 0.2279], ["N", 0.3333, 1.0, 0.2279], ["N", 0.1667, 0.1667, 0.2279], ["N", 0.3333, 0.5, 0.2279], ["N", 0.5, 0.8333, 0.2279], ["N", 0.5, 0.3333, 0.2279], ["N", 0.6667, 0.6667, 0.2279], ["N", 0.8333, 1.0, 0.2279], ["N", 0.6667, 0.1667, 0.2279], ["N", 0.8333, 0.5, 0.2279], ["N", 0.0, 0.8333, 0.2279], ["N", 1.0, 0.3333, 0.2279], ["H", 0.3333, 1.0, 0.249], ["H", 0.1667, 0.1667, 0.249], ["H", 0.3333, 0.5, 0.249], ["H", 0.5, 0.8333, 0.249], ["H", 0.6667, 0.6667, 0.249], ["H", 0.6667, 0.1667, 0.249], ["H", 0.8333, 0.5, 0.249], ["H", 0.0, 0.8333, 0.249], ["H", 1.0, 0.3333, 0.249], ["O", 0.3401, 0.168, 0.6208], ["O", 0.6428, 0.9906, 0.8415], ["Nd", 0.9631, 0.7346, 0.7164], ["Nd", 0.3376, 0.3571, 0.6505], ["O", 0.7458, 0.1493, 0.6662], ["Nd", 0.9334, 0.7315, 0.8152], ["O", 0.5177, 0.4543, 0.9627], ["Nd", 0.6345, 0.1545, 0.8795], ["O", 0.8249, 0.1047, 0.7788], ["O", 0.1554, 0.105, 0.7724], ["O", 0.7011, 0.9267, 0.7339], ["Nd", 0.2714, 0.1, 0.7236], ["O", 0.3404, 0.9717, 0.78], ["O", 0.6808, 0.8102, 0.618], ["O", 0.3977, 0.3157, 0.7429], ["O", 0.7933, 0.8413, 0.9114], ["O", 0.8716, 0.65, 0.616], ["O", 0.2248, 0.9651, 0.9076], ["O", 0.447, 0.1005, 0.8466], ["Nd", 0.8724, 0.1011, 0.8257], ["O", 0.7358, 0.3924, 0.8571], ["O", 0.9881, 0.4988, 0.9592], ["O", 0.0954, 0.1931, 0.8523], ["O", 0.8542, 0.1535, 0.8823], ["O", 0.3729, 0.1408, 0.9637], ["Nd", 0.1082, 0.9817, 0.6474], ["O", 0.6747, 0.8681, 0.9631], ["Nd", 0.7788, 0.3414, 0.6934], ["Nd", 0.8999, 0.3402, 0.7675], ["Nd", 0.7424, 0.4023, 0.9458], ["O", 0.7557, 0.6986, 0.7377], ["O", 0.6671, 0.7948, 0.6782], ["O", 0.5393, 0.9257, 0.9013], ["Nd", 0.0105, 0.5004, 0.8481], ["O", 0.1708, 0.8596, 0.6184], ["O", 0.0063, 0.976, 0.717], ["O", 0.9845, 0.0381, 0.6178], ["Nd", 0.7182, 0.6388, 0.647], ["Nd", 0.8331, 0.0306, 0.6945], ["O", 0.1457, 0.6692, 0.8143], ["O", 0.0478, 0.816, 0.7713], ["Nd", 0.2781, 0.3591, 0.7763], ["Nd", 0.2229, 0.0693, 0.8653], ["O", 0.2054, 0.8465, 0.7205], ["Nd", 0.5049, 0.8097, 0.6431], ["Al", 0.7601, 0.5525, 0.874], ["O", 0.2974, 0.1377, 0.6762], ["O", 0.1753, 0.8292, 0.9604], ["Nd", 0.9909, 0.8066, 0.9313], ["Nd", 0.5782, 0.0196, 0.7594], ["Nd", 0.6425, 0.8328, 0.8745], ["Nd", 0.5933, 0.664, 0.9394], ["Nd", 0.1319, 0.4087, 0.7045], ["Nd", 0.1816, 0.5028, 0.934], ["Nd", 0.5701, 0.6722, 0.807], ["Nd", 0.0798, 0.6416, 0.6403], ["Nd", 0.6407, 0.4645, 0.7543], ["O", 0.6254, 0.3865, 0.6678], ["Nd", 0.3646, 0.4602, 0.8653], ["O", 0.5122, 0.5032, 0.6198], ["Nd", 0.3932, 0.9696, 0.9358], ["O", 0.4117, 0.4043, 0.8168], ["O", 0.802, 0.1959, 0.9626], ["O", 0.9592, 0.4358, 0.6156], ["O", 0.3821, 0.8897, 0.6712], ["O", 0.008, 0.4753, 0.6776], ["O", 0.535, 0.0135, 0.6182], ["O", 0.375, 0.2782, 0.8836], ["O", 0.3609, 0.6725, 0.9603], ["O", 0.8133, 0.6523, 0.9617], ["O", 0.1182, 0.4298, 0.8813], ["Al", 0.1857, 0.9756, 0.7871], ["O", 0.9973, 0.9854, 0.9601], ["O", 0.8147, 0.86, 0.8085], ["O", 0.3022, 0.6652, 0.6195], ["O", 0.4844, 0.5699, 0.7657], ["O", 0.1866, 0.3427, 0.9619], ["O", 0.8508, 0.488, 0.7343], ["O", 0.7101, 0.5463, 0.7993], ["O", 0.7806, 0.5415, 0.9098], ["O", 0.9339, 0.6647, 0.8609], ["O", 0.359, 0.5159, 0.6868], ["Nd", 0.5735, 0.3183, 0.8204], ["O", 0.4624, 0.813, 0.7893], ["Nd", 0.4904, 0.1318, 0.6531], ["Nd", 0.9495, 0.2335, 0.6342], ["O", 0.653, 0.2662, 0.7778], ["O", 0.151, 0.4686, 0.7553], ["O", 0.1497, 0.9482, 0.8226], ["O", 0.1764, 0.3413, 0.618], ["Nd", 0.3208, 0.2693, 0.932], ["Al", 0.0392, 0.2423, 0.8822], ["Al", 0.3724, 0.895, 0.7068], ["O", 0.4082, 0.7929, 0.7298], ["O", 0.9649, 0.7503, 0.6689], ["O", 0.4387, 0.6932, 0.8463], ["O", 0.8944, 0.2432, 0.7219], ["O", 0.4854, 0.073, 0.7173], ["Nd", 0.3878, 0.8716, 0.8285], ["O", 0.3894, 0.5174, 0.9128], ["Nd", 0.5415, 0.6872, 0.7195], ["O", 0.0659, 0.2216, 0.6725], ["Nd", 0.2307, 0.7198, 0.7656], ["Nd", 0.8884, 0.9402, 0.7602], ["Nd", 0.858, 0.0564, 0.9352], ["O", 0.0924, 0.1967, 0.9122], ["O", 0.5779, 0.2033, 0.9214], ["O", 0.9349, 0.3324, 0.8163], ["O", 0.636, 0.6003, 0.8624]]}, "structure_after_r2scan": {"lattice_angstrom": [[9.567, 5.524, 0.0], [-9.567, 5.524, 0.0], [0.0, 0.0, 48.385]], "sites_fractional": [["Ga", 0.9953, 0.4922, 0.5797], ["Ga", 0.1671, 0.8416, 0.5812], ["Ga", 0.9989, 0.0072, 0.5821], ["Ga", 0.1782, 0.3373, 0.5812], ["Ga", 0.3259, 0.6667, 0.5833], ["Ga", 0.3347, 0.1661, 0.5839], ["Ga", 0.5034, 0.5063, 0.5834], ["Ga", 0.6656, 0.8275, 0.5814], ["Ga", 0.5, 0.999, 0.5822], ["Ga", 0.6673, 0.338, 0.5731], ["Ga", 0.839, 0.6689, 0.5803], ["Ga", 0.8324, 0.1651, 0.5704], ["N", 0.1598, 0.6669, 0.5679], ["N", 0.3377, 0.0036, 0.5676], ["N", 0.1709, 0.1678, 0.5676], ["N", 0.3381, 0.5069, 0.5677], ["N", 0.4986, 0.8322, 0.5681], ["N", 0.4982, 0.3351, 0.568], ["N", 0.6698, 0.6645, 0.5669], ["N", 0.8296, 0.9966, 0.5661], ["N", 0.6655, 0.1684, 0.566], ["N", 0.8353, 0.5002, 0.5652], ["N", 0.0004, 0.8414, 0.5672], ["N", 0.0048, 0.3304, 0.566], ["Ga", 0.1671, 0.668, 0.5273], ["Ga", 0.3336, 0.0007, 0.5273], ["Ga", 0.1674, 0.1665, 0.5274], ["Ga", 0.3349, 0.5023, 0.5274], ["Ga", 0.4992, 0.8323, 0.5276], ["Ga", 0.4964, 0.3337, 0.5267], ["Ga", 0.6666, 0.6656, 0.527], ["Ga", 0.833, 0.9958, 0.5256], ["Ga", 0.6637, 0.1652, 0.5247], ["Ga", 0.8353, 0.5023, 0.5252], ["Ga", 0.0005, 0.8348, 0.527], ["Ga", 0.0039, 0.3357, 0.5254], ["N", 0.0, 0.5, 0.513], ["N", 0.1667, 0.8333, 0.513], ["N", 0.0, 0.0, 0.513], ["N", 0.1667, 0.3333, 0.513], ["N", 0.3333, 0.6667, 0.513], ["N", 0.3333, 0.1667, 0.513], ["N", 0.5, 0.5, 0.513], ["N", 0.6667, 0.8333, 0.513], ["N", 0.5, 0.0, 0.513], ["N", 0.6667, 0.3333, 0.513], ["N", 0.8333, 0.6667, 0.513], ["N", 0.8333, 0.1667, 0.513], ["Ga", 0.0, 0.5, 0.4725], ["Ga", 0.1667, 0.8333, 0.4725], ["Ga", 0.0, 0.0, 0.4725], ["Ga", 0.1667, 0.3333, 0.4725], ["Ga", 0.3333, 0.6667, 0.4725], ["Ga", 0.3333, 0.1667, 0.4725], ["Ga", 0.5, 0.5, 0.4725], ["Ga", 0.6667, 0.8333, 0.4725], ["Ga", 0.5, 0.0, 0.4725], ["Ga", 0.6667, 0.3333, 0.4725], ["Ga", 0.8333, 0.6667, 0.4725], ["Ga", 0.8333, 0.1667, 0.4725], ["N", 0.1667, 0.6667, 0.4593], ["N", 0.3333, 1.0, 0.4593], ["N", 0.1667, 0.1667, 0.4593], ["N", 0.3333, 0.5, 0.4593], ["N", 0.5, 0.8333, 0.4593], ["N", 0.5, 0.3333, 0.4593], ["N", 0.6667, 0.6667, 0.4593], ["N", 0.8333, 1.0, 0.4593], ["N", 0.6667, 0.1667, 0.4593], ["N", 0.8333, 0.5, 0.4593], ["N", 0.0, 0.8333, 0.4593], ["N", 1.0, 0.3333, 0.4593], ["Ga", 0.1667, 0.6667, 0.4189], ["Ga", 0.3333, 1.0, 0.4189], ["Ga", 0.1667, 0.1667, 0.4189], ["Ga", 0.3333, 0.5, 0.4189], ["Ga", 0.5, 0.8333, 0.4189], ["Ga", 0.5, 0.3333, 0.4189], ["Ga", 0.6667, 0.6667, 0.4189], ["Ga", 0.8333, 1.0, 0.4189], ["Ga", 0.6667, 0.1667, 0.4189], ["Ga", 0.8333, 0.5, 0.4189], ["Ga", 0.0, 0.8333, 0.4189], ["Ga", 1.0, 0.3333, 0.4189], ["N", 0.0, 0.5, 0.4056], ["N", 0.1667, 0.8333, 0.4056], ["N", 0.0, 0.0, 0.4056], ["N", 0.1667, 0.3333, 0.4056], ["N", 0.3333, 0.6667, 0.4056], ["N", 0.3333, 0.1667, 0.4056], ["N", 0.5, 0.5, 0.4056], ["N", 0.6667, 0.8333, 0.4056], ["N", 0.5, 0.0, 0.4056], ["N", 0.6667, 0.3333, 0.4056], ["N", 0.8333, 0.6667, 0.4056], ["N", 0.8333, 0.1667, 0.4056], ["Ga", 0.0, 0.5, 0.3652], ["Ga", 0.1667, 0.8333, 0.3652], ["Ga", 0.0, 0.0, 0.3652], ["Ga", 0.1667, 0.3333, 0.3652], ["Ga", 0.3333, 0.6667, 0.3652], ["Ga", 0.3333, 0.1667, 0.3652], ["Ga", 0.5, 0.5, 0.3652], ["Ga", 0.6667, 0.8333, 0.3652], ["Ga", 0.5, 0.0, 0.3652], ["Ga", 0.6667, 0.3333, 0.3652], ["Ga", 0.8333, 0.6667, 0.3652], ["Ga", 0.8333, 0.1667, 0.3652], ["N", 0.1667, 0.6667, 0.3519], ["N", 0.3333, 1.0, 0.3519], ["N", 0.1667, 0.1667, 0.3519], ["N", 0.3333, 0.5, 0.3519], ["N", 0.5, 0.8333, 0.3519], ["N", 0.5, 0.3333, 0.3519], ["N", 0.6667, 0.6667, 0.3519], ["N", 0.8333, 1.0, 0.3519], ["N", 0.6667, 0.1667, 0.3519], ["N", 0.8333, 0.5, 0.3519], ["N", 0.0, 0.8333, 0.3519], ["N", 1.0, 0.3333, 0.3519], ["H", 0.3333, 1.0, 0.3309], ["H", 0.1667, 0.1667, 0.3309], ["H", 0.3333, 0.5, 0.3309], ["H", 0.5, 0.8333, 0.3309], ["H", 0.6667, 0.6667, 0.3309], ["H", 0.6667, 0.1667, 0.3309], ["H", 0.8333, 0.5, 0.3309], ["H", 0.0, 0.8333, 0.3309], ["H", 1.0, 0.3333, 0.3309], ["Ga", 0.001, 0.4986, 0.9956], ["Ga", 0.1629, 0.8273, 0.9961], ["Ga", 0.0001, 0.0003, 0.9972], ["Ga", 0.1714, 0.3344, 0.9993], ["Ga", 0.3365, 0.6645, 0.9973], ["Ga", 0.3312, 0.1604, 0.9985], ["Ga", 0.5006, 0.4936, 0.9983], ["Ga", 0.671, 0.8436, 0.9996], ["Ga", 0.4976, 0.9966, 0.0079], ["Ga", 0.6629, 0.3306, 0.0093], ["Ga", 0.8307, 0.6706, 0.9986], ["Ga", 0.8327, 0.1726, 0.9982], ["N", 0.1668, 0.6638, 0.0111], ["N", 0.3284, 0.9934, 0.0132], ["N", 0.1676, 0.1643, 0.0123], ["N", 0.339, 0.5008, 0.013], ["N", 0.4989, 0.8312, 0.0139], ["N", 0.4948, 0.3279, 0.0144], ["N", 0.6637, 0.6684, 0.0123], ["N", 0.8383, 0.0081, 0.0129], ["N", 0.6646, 0.1643, 0.0152], ["N", 0.833, 0.4998, 0.0119], ["N", 0.0005, 0.833, 0.012], ["N", 0.0024, 0.336, 0.0121], ["Ga", 0.167, 0.6665, 0.0518], ["Ga", 0.3297, 0.9987, 0.0539], ["Ga", 0.1657, 0.1661, 0.0526], ["Ga", 0.3341, 0.5003, 0.0528], ["Ga", 0.4994, 0.8299, 0.0542], ["Ga", 0.4962, 0.3331, 0.0546], ["Ga", 0.6659, 0.6667, 0.0527], ["Ga", 0.8352, 0.0014, 0.0528], ["Ga", 0.6683, 0.1656, 0.0558], ["Ga", 0.8374, 0.5037, 0.0536], ["Ga", 0.0007, 0.8343, 0.0524], ["Ga", 0.0012, 0.3345, 0.0524], ["N", 0.0, 0.5, 0.0669], ["N", 0.1667, 0.8333, 0.0669], ["N", 0.0, 0.0, 0.0669], ["N", 0.1667, 0.3333, 0.0669], ["N", 0.3333, 0.6667, 0.0669], ["N", 0.3333, 0.1667, 0.0669], ["N", 0.5, 0.5, 0.0669], ["N", 0.6667, 0.8333, 0.0669], ["N", 0.5, 0.0, 0.0669], ["N", 0.6667, 0.3333, 0.0669], ["N", 0.8333, 0.6667, 0.0669], ["N", 0.8333, 0.1667, 0.0669], ["Ga", 0.0, 0.5, 0.1074], ["Ga", 0.1667, 0.8333, 0.1074], ["Ga", 0.0, 0.0, 0.1074], ["Ga", 0.1667, 0.3333, 0.1074], ["Ga", 0.3333, 0.6667, 0.1074], ["Ga", 0.3333, 0.1667, 0.1074], ["Ga", 0.5, 0.5, 0.1074], ["Ga", 0.6667, 0.8333, 0.1074], ["Ga", 0.5, 0.0, 0.1074], ["Ga", 0.6667, 0.3333, 0.1074], ["Ga", 0.8333, 0.6667, 0.1074], ["Ga", 0.8333, 0.1667, 0.1074], ["N", 0.1667, 0.6667, 0.1206], ["N", 0.3333, 1.0, 0.1206], ["N", 0.1667, 0.1667, 0.1206], ["N", 0.3333, 0.5, 0.1206], ["N", 0.5, 0.8333, 0.1206], ["N", 0.5, 0.3333, 0.1206], ["N", 0.6667, 0.6667, 0.1206], ["N", 0.8333, 1.0, 0.1206], ["N", 0.6667, 0.1667, 0.1206], ["N", 0.8333, 0.5, 0.1206], ["N", 0.0, 0.8333, 0.1206], ["N", 1.0, 0.3333, 0.1206], ["Ga", 0.1667, 0.6667, 0.161], ["Ga", 0.3333, 1.0, 0.161], ["Ga", 0.1667, 0.1667, 0.161], ["Ga", 0.3333, 0.5, 0.161], ["Ga", 0.5, 0.8333, 0.161], ["Ga", 0.5, 0.3333, 0.161], ["Ga", 0.6667, 0.6667, 0.161], ["Ga", 0.8333, 1.0, 0.161], ["Ga", 0.6667, 0.1667, 0.161], ["Ga", 0.8333, 0.5, 0.161], ["Ga", 0.0, 0.8333, 0.161], ["Ga", 1.0, 0.3333, 0.161], ["N", 0.0, 0.5, 0.1743], ["N", 0.1667, 0.8333, 0.1743], ["N", 0.0, 0.0, 0.1743], ["N", 0.1667, 0.3333, 0.1743], ["N", 0.3333, 0.6667, 0.1743], ["N", 0.3333, 0.1667, 0.1743], ["N", 0.5, 0.5, 0.1743], ["N", 0.6667, 0.8333, 0.1743], ["N", 0.5, 0.0, 0.1743], ["N", 0.6667, 0.3333, 0.1743], ["N", 0.8333, 0.6667, 0.1743], ["N", 0.8333, 0.1667, 0.1743], ["Ga", 0.0, 0.5, 0.2147], ["Ga", 0.1667, 0.8333, 0.2147], ["Ga", 0.0, 0.0, 0.2147], ["Ga", 0.1667, 0.3333, 0.2147], ["Ga", 0.3333, 0.6667, 0.2147], ["Ga", 0.3333, 0.1667, 0.2147], ["Ga", 0.5, 0.5, 0.2147], ["Ga", 0.6667, 0.8333, 0.2147], ["Ga", 0.5, 0.0, 0.2147], ["Ga", 0.6667, 0.3333, 0.2147], ["Ga", 0.8333, 0.6667, 0.2147], ["Ga", 0.8333, 0.1667, 0.2147], ["N", 0.1667, 0.6667, 0.2279], ["N", 0.3333, 1.0, 0.2279], ["N", 0.1667, 0.1667, 0.2279], ["N", 0.3333, 0.5, 0.2279], ["N", 0.5, 0.8333, 0.2279], ["N", 0.5, 0.3333, 0.2279], ["N", 0.6667, 0.6667, 0.2279], ["N", 0.8333, 1.0, 0.2279], ["N", 0.6667, 0.1667, 0.2279], ["N", 0.8333, 0.5, 0.2279], ["N", 0.0, 0.8333, 0.2279], ["N", 1.0, 0.3333, 0.2279], ["H", 0.3333, 1.0, 0.249], ["H", 0.1667, 0.1667, 0.249], ["H", 0.3333, 0.5, 0.249], ["H", 0.5, 0.8333, 0.249], ["H", 0.6667, 0.6667, 0.249], ["H", 0.6667, 0.1667, 0.249], ["H", 0.8333, 0.5, 0.249], ["H", 0.0, 0.8333, 0.249], ["H", 1.0, 0.3333, 0.249], ["O", 0.3437, 0.1739, 0.6218], ["O", 0.6463, 0.0123, 0.8428], ["Nd", 0.964, 0.7558, 0.7167], ["Nd", 0.3392, 0.3675, 0.6529], ["O", 0.7583, 0.1735, 0.6658], ["Nd", 0.9305, 0.7569, 0.8138], ["O", 0.5273, 0.4638, 0.9612], ["Nd", 0.6276, 0.174, 0.8786], ["O", 0.8257, 0.1235, 0.7775], ["O", 0.157, 0.1248, 0.77], ["O", 0.7028, 0.9509, 0.7329], ["Nd", 0.2738, 0.1179, 0.7242], ["O", 0.3388, 0.9883, 0.7794], ["O", 0.6723, 0.8111, 0.6183], ["O", 0.4095, 0.3328, 0.7433], ["O", 0.7773, 0.8531, 0.911], ["O", 0.8631, 0.6487, 0.6166], ["O", 0.2015, 0.9797, 0.9053], ["O", 0.444, 0.1177, 0.845], ["Nd", 0.8656, 0.116, 0.8243], ["O", 0.7197, 0.4024, 0.8567], ["O", 0.9862, 0.4974, 0.9576], ["O", 0.0617, 0.1766, 0.8542], ["O", 0.845, 0.1785, 0.8869], ["O", 0.3565, 0.1479, 0.962], ["Nd", 0.1149, 0.9945, 0.6486], ["O", 0.6718, 0.8767, 0.9631], ["Nd", 0.7946, 0.3672, 0.6931], ["Nd", 0.9006, 0.3545, 0.7667], ["Nd", 0.7434, 0.4266, 0.9429], ["O", 0.7581, 0.722, 0.7371], ["O", 0.666, 0.813, 0.6773], ["O", 0.5123, 0.9432, 0.8994], ["Nd", 0.0196, 0.5244, 0.8453], ["O", 0.163, 0.8673, 0.6185], ["O", 0.0067, 0.9947, 0.7158], ["O", 0.9867, 0.0481, 0.6188], ["Nd", 0.7147, 0.6542, 0.6478], ["Nd", 0.8373, 0.0533, 0.6954], ["O", 0.1553, 0.6953, 0.8136], ["O", 0.0448, 0.8348, 0.77], ["Nd", 0.2878, 0.3823, 0.7743], ["Nd", 0.2194, 0.0878, 0.8629], ["O", 0.2052, 0.8658, 0.7208], ["Nd", 0.503, 0.8258, 0.6442], ["Al", 0.7562, 0.5691, 0.8718], ["O", 0.3009, 0.1547, 0.6764], ["O", 0.1681, 0.8353, 0.9583], ["Nd", 0.9803, 0.8214, 0.9302], ["Nd", 0.578, 0.0399, 0.7595], ["Nd", 0.6234, 0.8506, 0.8754], ["Nd", 0.5904, 0.6765, 0.9391], ["Nd", 0.1388, 0.4353, 0.705], ["Nd", 0.179, 0.4969, 0.9333], ["Nd", 0.5709, 0.6893, 0.8069], ["Nd", 0.0639, 0.6505, 0.64], ["Nd", 0.6472, 0.4885, 0.7548], ["O", 0.6312, 0.3985, 0.6671], ["Nd", 0.3691, 0.4844, 0.8646], ["O", 0.5129, 0.5089, 0.6211], ["Nd", 0.3739, 0.9885, 0.932], ["O", 0.4073, 0.4229, 0.8162], ["O", 0.7963, 0.1958, 0.9628], ["O", 0.9627, 0.442, 0.6161], ["O", 0.3922, 0.9141, 0.6721], ["O", 0.0199, 0.5105, 0.6792], ["O", 0.5371, 0.025, 0.6189], ["O", 0.3641, 0.2939, 0.8819], ["O", 0.3607, 0.6668, 0.96], ["O", 0.8152, 0.6609, 0.9611], ["O", 0.1225, 0.4465, 0.8778], ["Al", 0.1841, 0.9942, 0.7858], ["O", 0.9888, 0.993, 0.9593], ["O", 0.8114, 0.8795, 0.8068], ["O", 0.3018, 0.6818, 0.6203], ["O", 0.4902, 0.592, 0.7646], ["O", 0.1996, 0.3508, 0.9623], ["O", 0.8495, 0.5078, 0.7335], ["O", 0.7097, 0.5673, 0.7994], ["O", 0.789, 0.5715, 0.9078], ["O", 0.9269, 0.6712, 0.8569], ["O", 0.3658, 0.5316, 0.6874], ["Nd", 0.5705, 0.3363, 0.8194], ["O", 0.4694, 0.8385, 0.7885], ["Nd", 0.4967, 0.1496, 0.6545], ["Nd", 0.9617, 0.2471, 0.6356], ["O", 0.6574, 0.2861, 0.7779], ["O", 0.1536, 0.4882, 0.7545], ["O", 0.1429, 0.9701, 0.821], ["O", 0.1858, 0.3498, 0.6186], ["Nd", 0.329, 0.2899, 0.9299], ["Al", 0.0297, 0.2582, 0.8825], ["Al", 0.3728, 0.9138, 0.7076], ["O", 0.4083, 0.8098, 0.73], ["O", 0.9629, 0.767, 0.6685], ["O", 0.4381, 0.7135, 0.8452], ["O", 0.9014, 0.2657, 0.7211], ["O", 0.4818, 0.0904, 0.7186], ["Nd", 0.3908, 0.8912, 0.8272], ["O", 0.3947, 0.5377, 0.9116], ["Nd", 0.5478, 0.7133, 0.72], ["O", 0.0776, 0.247, 0.6736], ["Nd", 0.2362, 0.7425, 0.7655], ["Nd", 0.8887, 0.9605, 0.7594], ["Nd", 0.8567, 0.0701, 0.9344], ["O", 0.0918, 0.2371, 0.9143], ["O", 0.5647, 0.2281, 0.9204], ["O", 0.9424, 0.3518, 0.815], ["O", 0.6313, 0.6201, 0.8614]]}, "definitions": "The barrier for holes is the channel's valence edge less the insulator's, and that for electrons is the insulator's conduction edge less the channel's. By our own rule, the glass's valence edge passes over one filled level for every 20 anions, which in oxides usually puts it 0.2 to 0.7 eV under the highest, and with nitrogen can put it further. Its conduction edge passes over up to as many empty levels that are spread over fewer than ten atoms.", "run_times": ["r²SCAN and HSE06 on the channel's crystal in our DFT code (4 atoms): 11 s on 16 vCPUs (Intel Xeon).", "melt, quench and vibrations of the glass with PET-MAD, 6 runs (95 atoms): 1,573 to 1,672 s each on 4 vCPUs (AMD EPYC).", "r²SCAN relaxation of the glass in our DFT code, 6 runs (95 atoms): 201 to 1,237 s each on 16 vCPUs (Intel Xeon).", "levels of the glass in our DFT code, once with HSE06 and twice with dielectric-dependent PBE0, 6 runs (95 atoms): 348 to 657 s each on 16 vCPUs (Intel Xeon).", "melt and quench of the insulator on the channel with PET-MAD, 10 runs (277 atoms): 1,190 to 2,598 s each on 16 vCPUs (AMD EPYC).", "r²SCAN relaxation of the stack in our DFT code, 10 runs (367 atoms): 561 to 1,844 s each on 16 vCPUs (Intel Xeon)."]}